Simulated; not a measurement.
{"formula": "Y2Mg3Pd4", "space_group": "P-3m1", "property": "relaxed structure and formation energy", "method": {"name": "r²SCAN", "program": "dft", "known_error": "On alloys and other crystals with few anions or none in our tests, it missed measured formation enthalpies by 0.05 eV per atom and volumes by 1.5% on average. Its competing phases and elements may have used any of our builds. Put on one zero, their energies agreed within 0.13 meV per atom in nine of ten, but about one magnetic run in fifty ended in another state."}, "notes": ["A learned potential took the relaxation's first steps, and DFT finished it. No distortion of lower symmetry was looked for, except any that an order of spins or orbitals brings, so the crystal may be unstable against one.", "The hull is built from a list of measured and predicted phases of these elements, in the same method. Most of those were relaxed by a learned potential and then loosely by DFT, which in a few left the potential's cell as it was.", "In our tests the cohesive energies of 22 transition metals missed by 0.4 eV per atom on average, and a compound carries its elements' errors in proportion.", "The states at the Fermi level are averaged over about 0.1 eV.", "A label such as Mg1 counts that element's sites, in the structure's order.", "The formation energy is relative to hcp Y (ferromagnetic in r²SCAN, unlike the real metal; the moments lower that metal by about 40 meV per Y atom), hcp Mg and fcc Pd (ferromagnetic in r²SCAN, unlike the real metal; the moments lower that metal by about 10 meV per Pd atom).", "Our list of phases has no other structure of this formula, so none was compared."], "caution": "Some of these results are doubtful; see the notes after them.", "values": {"formation_energy_eV_per_atom": -0.675, "energy_above_hull_meV_per_atom": 78, "cohesive_energy_eV_per_atom": 3.98, "band_gap_eV": 0.0, "states_at_fermi_level_per_eV_per_atom": 0.51, "unenhanced_sommerfeld_coefficient_mJ_per_K2_per_mol_of_atoms": 1.19, "density_g_per_cm3": 6.48, "volume_Å3_per_atom": 19.26, "magnetic_order": "none", "dimensions_of_bonding": 3, "is_polar": false, "nearest_neighbours_Å": {"Pd–Pd": 2.72, "Mg–Pd": 2.78, "Y–Pd": 2.89}, "neighbours": {"Y": "7 Pd (4 at 2.89 and 3 at 2.98 Å) and 7 Mg (3 at 3.30 and 4 at 3.33 Å)", "Mg1": "8 Pd (6 at 2.87 and 2 at 3.18 Å) and 6 Y at 3.33 Å", "Mg2": "4 Pd (3 at 2.78 and 1 at 2.87 Å), 3 Mg at 3.07 Å and 4 Y (3 at 3.30 and 1 at 3.33 Å)", "Pd1": "1 Pd at 2.72 Å, 4 Mg (3 at 2.78 and 1 at 3.18 Å) and 3 Y at 2.98 Å", "Pd2": "4 Mg at 2.87 Å, 4 Y at 2.89 Å and 3 Pd at 3.30 Å"}, "lowest_mixture_of_other_formulas": [{"formula": "MgPd", "space_group": "Pm-3m", "share_of_atoms": 0.444, "formation_energy_eV_per_atom": -0.717, "structure_is_from": "the Materials Project"}, {"formula": "YMgPd", "space_group": "P-62m", "share_of_atoms": 0.333, "formation_energy_eV_per_atom": -0.688, "structure_is_from": "the Materials Project"}, {"formula": "YPd", "space_group": "Cmcm", "share_of_atoms": 0.222, "formation_energy_eV_per_atom": -0.921, "structure_is_from": "the Materials Project"}], "energy_above_that_mixture_meV_per_atom": 78}, "structure": {"cell": {"a": 4.693, "c": 9.091}, "sites": [["Y", "2d", "1/3", "2/3", 0.2137], ["Mg", "1a", 0, 0, 0], ["Mg", "2d", "1/3", "2/3", 0.58], ["Pd", "2c", 0, 0, 0.3503], ["Pd", "2d", "1/3", "2/3", 0.8962]], "relaxed_in": "r²SCAN", "before_relaxation": {"source": "a calculated one from the Alexandria database", "space_group": "P-3m1", "cell": {"a": 4.726, "c": 9.14}, "sites": [["Y", "2d", "1/3", "2/3", 0.2133], ["Mg", "1a", 0, 0, 0], ["Mg", "2d", "1/3", "2/3", 0.581], ["Pd", "2c", 0, 0, 0.3491], ["Pd", "2d", "1/3", "2/3", 0.896]]}}, "notes_on_the_results": {"notes": ["In a separate calculation of its elastic constants at 0 K, a strain lowered the structure's energy, so it came out mechanically unstable. These values are for it undistorted.", "No lower state came from starting with parallel spins."]}, "run_times": {"relaxation_and_ground_state": ["The learned potential PET-MAD, first guess at the structure, which DFT may not use (9 atoms): 10 s on 4 vCPUs (Intel Xeon).", "r²SCAN single point, 5 runs (9 atoms): from 5 s (75 k-points, spin-polarised) to 21 s (243 k-points, spin-polarised, light settings) on 4 vCPUs, summing to 62 s.", "r²SCAN relaxation, 2 runs (9 atoms): 6 s (243 k-points, 5 steps) and 8 s (576 k-points, 4 steps) on 16 vCPUs (AMD EPYC).", "r²SCAN single point with band energies (9 atoms, 375 k-points, bands at 161 k-points): 10 s on 16 vCPUs (AMD EPYC).", "Together these used 11 vCPU-minutes."]}}